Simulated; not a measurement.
{"formula": "Sr2MgP2", "space_group": "Cmc2_1", "property": "Pockels effect", "method": {"name": "r²SCAN perturbation theory for χ⁽²⁾, the Raman tensors and the Born charges, and r²SCAN+rVV10 finite displacements for the vibrations at Γ, in a clamped cell at 0 K and at low optical frequency", "program": "The DFT code, with our own scripts for combining those by Veithen, Gonze and Ghosez's formula", "known_error": "In our tests on ten bulk crystals with gaps over 1.5 eV in r²SCAN, a main entry was typically 16% from the measured one and 0.6 to 1.3 times it, but three or four times off against films of AlN and GaN, and other entries were rougher."}, "notes": ["r is in Voigt's notation, with x, y and z along a, b and c. Symmetry gives the entries that aren't listed, and all change sign in the inverted crystal.", "Each largest value is over all polarisations of the light and directions of the field. The field's sense, which isn't given, is the one that makes r positive, and its parts' signs follow that.", "A field E changes the refractive index n by −n³rE/2.", "The remaining notes are on the crystal's structure and ground state.", "The gap in r²SCAN+rVV10 is typically 20 to 30% too narrow, by our tests."], "values": {"largest_r_pm_per_V": 1.52, "largest_n3r_pm_per_V": 26.5, "largest_n3r_over_the_permittivity_along_the_field_pm_per_V": 1.98, "of_the_largest_r": {"light_polarised": "along b", "field": "along c", "electrons_part_pm_per_V": 0.49, "ions_part_pm_per_V": 1.04, "clamped_permittivity_along_the_field": 13.4, "vibrations_that_give_most": [{"frequency_cm-1": 208, "part_pm_per_V": 0.66, "kinetic_energy": "85% on P and 11% on Sr"}, {"frequency_cm-1": 181, "part_pm_per_V": 0.52, "kinetic_energy": "44% on Mg, 43% on P and 13% on Sr"}, {"frequency_cm-1": 247, "part_pm_per_V": -0.3, "kinetic_energy": "83% on P and 15% on Mg"}]}, "of_the_largest_n3r": {"light_polarised": "along c", "field": "along c", "refractive_index": 2.642, "r_pm_per_V": 1.44, "electrons_part_pm_per_V": 0.04, "ions_part_pm_per_V": 1.4, "vibrations_that_give_most": [{"frequency_cm-1": 237, "part_pm_per_V": 0.81, "kinetic_energy": "72% on P and 23% on Mg"}, {"frequency_cm-1": 179, "part_pm_per_V": 0.36, "kinetic_energy": "35% on Mg, 35% on Sr and 30% on P"}]}, "r_pm_per_V": {"r23": 1.52, "r33": -1.44, "r42": 1.29, "r13": 0.61, "r51": 0.19}, "electrons_parts_pm_per_V": {"r23": 0.49, "r33": -0.04, "r42": 0.47, "r13": 0.08, "r51": 0.08}, "ions_parts_pm_per_V": {"r23": 1.04, "r33": -1.4, "r42": 0.82, "r13": 0.53, "r51": 0.11}, "refractive_indices_for_light_polarised": {"along a": 2.635, "along b": 2.588, "along c": 2.642}}, "structure": {"cell": {"a": 4.321, "b": 16.373, "c": 7.532}, "sites": [["Sr", "4a", 0, 0.0386, 0], ["Sr", "4a", 0, 0.2038, 0.3342], ["Mg", "4a", 0, 0.4052, 0.1474], ["P", "4a", 0, 0.1706, 0.7289], ["P", "4a", 0, 0.4415, 0.7992]], "relaxed_in": "r²SCAN+rVV10", "starting_structure": "a calculated one, made by putting other elements into a structure from the Materials Project or the Crystallography Open Database and relaxing it with the learned potential PET-OMat"}, "ground_state": {"method": "r²SCAN+rVV10", "program": "dft", "energy_above_hull_meV_per_atom": 0, "magnetic_order": "none"}, "notes_on_the_results": {"notes": ["The electrons' response keeps r²SCAN's own gap, which is about 1.6 eV on its k-mesh, though a mesh can miss the band edges. The cell is clamped, as above its acoustic resonances, so the part that a piezoelectric strain adds is left out.", "The ratio of n³r to the clamped permittivity along the field is largest for about the same light and field as n³r. That permittivity is 13.4."]}, "run_times": {"this_property": ["r²SCAN DFPT Raman tensors and χ⁽²⁾ with their ground state (10 atoms, 108 k-points, 600-point k-mesh for the density and further k-points of its own for the field's response): 2.2 min on 16 vCPUs (AMD EPYC).", "r²SCAN+rVV10 finite-difference Γ-point phonons with their ground state (10 atoms, 60 k-points): 72 s on 16 vCPUs (Intel Xeon).", "r²SCAN DFPT permittivity and Born charges with their ground state (10 atoms, 60 k-points, 300-point k-mesh for the density and further k-points of its own for the field's response): 60 s on 16 vCPUs (AMD EPYC).", "Together these used 70 vCPU-minutes."]}}